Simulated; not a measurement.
{"formula": "ZnSc2O4", "space_group": "Fd-3m", "property": "point defect", "of": {"defect": "N on O's site"}, "method": {"name": "r²SCAN supercell at one k-point, searched from several starting structures in PBEsol, corrected for its size, and set against HSE06's band edges", "program": "VASP 6.6.1, with our DFT code for the band edges and the permittivity, and pydefect 0.10.1 for the correction", "known_error": "Twenty-four acceptors' levels were 0.26 eV from measured ones on average, and mostly too deep; formation energies were 0.5 eV off for Schottky and Frenkel pairs, nearly all in halides, and a like calculation of neutral oxygen vacancies was 0.8 eV off."}, "notes": ["Charges from +1 to −1 were calculated, in a supercell of 84 atoms whose images lie 10.7 Å apart. There, at one mean-value k-point, away from Γ, VASP relaxed ten defect structures with PBEsol, and then, with r²SCAN, the best at each charge that the defect held. A relaxation stops, often at its first step in the second functional, once it is predicted to gain under 4 meV more in the first or 8 meV in the second, and that gain is counted. One that runs out of steps may have up to 50 meV left. The size correction (after Kumagai and Oba) uses a static permittivity of 15.5.", "N₂ and O₂ are taken as no richer than at 1000 K and 1 bar, and all else is at 0 K.", "Each charge's spin was chosen at a k-point that splits degenerate levels, and in PBEsol unless another came close there, so a higher one may be the true one. Only the nearest neighbours are listed, so longer bonds may be left out. HSE06 often makes so wide a gap too narrow, by a few tenths of an eV or, in the widest, by over 2 eV, so levels may lie further from one edge or both than is given, and one just inside the true gap may be missed. The edges' error also passes into the formation energies of charged states, and of those with a shallow or localised carrier.", "The remaining notes are on the crystal's structure and ground state.", "The gap in r²SCAN is typically 20 to 30% too narrow, by our tests."], "caution": "Some of these results are doubtful; see the notes after them.", "values": {"host_band_gap_eV": 4.88, "stable_charges": [1, 0, -1], "transition_levels": [{"charges": "+1/0", "above_valence_band_eV": 1.49, "below_conduction_band_eV": 3.39}, {"charges": "0/-1", "above_valence_band_eV": 2.06, "below_conduction_band_eV": 2.82}], "formation_energy_with_fermi_level_at_valence_band_top_eV": {"+1": 1.66, "0": 3.15, "-1": 5.21}, "formation_energy_with_fermi_level_in_mid_gap_eV": 2.77, "growth_for_these_energies": {"favours_the_defect": "most", "chemical_potentials_from_elements_at_0_K_eV": {"N": -1.03, "O": -3.27}, "in_equilibrium_with": ["the phases into which the crystal would decompose, in its place", "N₂ gas at 1000 K and 1 bar", "elemental Zn", "solid ZnO from the Materials Project"]}, "unpaired_electrons": {"+1": 2, "0": 1, "-1": 0}, "capture_of_a_carrier": {"charge_before": 0, "captures": "electron", "zero_phonon_line_eV": 2.82, "relaxation_energy_eV": 1.12, "mean_phonon_energy_meV": 61, "huang_rhys_factor": 18.3, "classical_barrier_to_nonradiative_capture_eV": 0.64, "emission_peak_if_radiative_eV": 1.69, "emission_width_at_300_K_eV": 0.68}}, "structure": {"origin_choice": 2, "cell": {"a": 8.727}, "sites": [["Zn", "8a", 0.125, 0.125, 0.125], ["Sc", "16d", 0.5, 0.5, 0.5], ["O", "32e", 0.2587, 0.2587, 0.2587]], "relaxed_in": "r²SCAN", "starting_structure": "a calculated one from the Open Quantum Materials Database"}, "ground_state": {"method": "r²SCAN", "program": "our DFT code", "energy_above_hull_meV_per_atom": 41, "magnetic_order": "none"}, "notes_on_the_results": {"notes": ["Aligned by the mean electrostatic potential, HSE06's valence-band top lies 0.75 eV below r²SCAN's, and its conduction-band bottom 0.47 eV above r²SCAN's, whose gap is 3.66 eV with the supercell's settings. Unless it is said below, a deep level stays put while those edges move, so its depth changes by that edge's shift.", "At a charge of −1, it has 1 Zn at 1.92 Å and 3 Sc at 2.06 Å, where O had 1 Zn at 2.02 Å and 3 Sc at 2.11 Å. At a charge of 0, with one unpaired electron and 73% of the atoms' spin on one N, it has 1 Zn at 1.95 Å and 3 Sc at 2.21 Å, where O had 1 Zn at 2.02 Å and 3 Sc at 2.11 Å. At a charge of +1, with two unpaired electrons and 78% of the atoms' spin on one N, it has 1 Zn at 1.97 Å and 3 Sc at 2.40 Å, where O had 1 Zn at 2.02 Å and 3 Sc at 2.11 Å.", "These energies put the crystal 41 meV per atom above its competing phases of other formulas, so it is taken as level with them, which narrows the chemical potentials' range or fixes them.", "At a charge of 0 the defect can capture an electron from the conduction-band bottom, which frees 2.82 eV. The atoms then move, by 1.8 amu^½ Å in mass-weighted distance, and give 1.12 eV to phonons, so the emission peaks at 1.69 eV. Of that relaxation, 0.35 eV is the correction for the cell's size, mostly for the ions' polarisation beyond it. The motion and its forces are only those within the cell. By the forces that set off that motion, the phonons' mean energy is 61 meV, and so the Huang–Rhys factor is 18. That makes the band 0.62 eV wide at half its height in the cold, and 0.68 eV at 300 K. The two states' parabolas cross 0.64 eV up, which is the classical barrier to capture without light. Any error in HSE06's gap passes into these energies. Stiff modes rule the phonons' mean energy, so the Huang–Rhys factor is a lower bound. In our tests in GaN, this method's emission peaks were 0.15 to 0.9 eV too low."]}, "run_times": {"this_property": ["Our DFT code, r²SCAN single point (14 atoms, 4×4×4 k-mesh): 3 s on 4 vCPUs (AMD EPYC 9R45).", "Our DFT code, HSE06 single point (14 atoms, 3×3×3 k-mesh): 9 s on 16 vCPUs (AMD EPYC).", "Our DFT code, r²SCAN single point with band energies (14 atoms, 5×5×5 k-mesh, bands at 4 k-points): 6 s on 4 vCPUs (Intel Xeon Platinum 8375C).", "Our DFT code, r²SCAN DFPT Γ-point phonons, permittivity and Born charges with their ground state (14 atoms, 4×4×4 k-mesh, further k-points of its own for the field's response): 87 s on 4 vCPUs (Intel Xeon Platinum 8375C).", "pydefect, finite-size charge corrections, 11 runs: 2 to 3 s each on 4 vCPUs (AMD EPYC), summing to 28 s.", "Its runs, timed or not, include those on the perfect crystal, and any on an element, but not those behind its hull of competing phases."]}}